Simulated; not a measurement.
{"formula": "NaBa4P3O", "space_group": "I4/mcm", "property": "electric field gradients and quadrupole couplings", "method": {"name": "r²SCAN+rVV10", "program": "dft", "known_error": "In our tests on 74 crystals, 83 quadrupole couplings of various elements lay typically 10% from the measured ones, and within 25% four times in five, though small ones can be far off."}, "notes": ["The gradients are for atoms at rest. Vzz is the tensor's principal value of largest size. A coupling is the size of eQVzz/h, for the isotope's tabulated quadrupole moment Q (Stone, IAEA, INDC(NDS)-0833, 2021). A site's number counts its element's sites in the structure's order.", "The remaining notes are on the crystal's structure and ground state.", "The gap in r²SCAN+rVV10 is typically 20 to 30% too narrow, by our tests."], "caution": "Some of these results are doubtful; see the notes after them.", "structure": {"cell": {"a": 7.976, "c": 15.835}, "sites": [["Na", "4c", 0, 0, 0], ["Ba", "16l", 0.1733, 0.6733, 0.149], ["P", "4a", 0, 0, 0.25], ["P", "8h", 0.3987, 0.8987, 0], ["O", "4b", 0, 0.5, 0.25]], "relaxed_in": "r²SCAN+rVV10", "starting_structure": "a guess, made by putting other elements into a known structure and scaling its cell"}, "values": {"sites": {"Na": {"Vzz_1e21_V_per_m2": 1.12, "asymmetry": 0.0, "Vzz_axis": "along c", "isotope": "23Na", "quadrupole_coupling_size_MHz": 2.82, "highest_NQR_line_MHz": 1.41}, "Ba": {"Vzz_1e21_V_per_m2": 8.42, "asymmetry": 0.88, "isotope": "137Ba", "quadrupole_coupling_size_MHz": 48.1, "highest_NQR_line_MHz": 27.0}, "P1": {"Vzz_1e21_V_per_m2": 3.78, "asymmetry": 0.0}, "P2": {"Vzz_1e21_V_per_m2": 11.1, "asymmetry": 0.38}, "O": {"Vzz_1e21_V_per_m2": -0.42, "asymmetry": 0.0, "isotope": "17O", "quadrupole_coupling_size_MHz": 0.261, "highest_NQR_line_MHz": 0.078}}}, "ground_state": {"method": "r²SCAN+rVV10", "program": "dft", "energy_above_hull_meV_per_atom": 11, "magnetic_order": "none"}, "notes_on_the_results": {"notes": ["Where the asymmetry is near 1, Vzz's sign and axis say little."]}, "run_times": {"this_property": ["r²SCAN+rVV10 single point with electric field gradients (18 atoms, 75 k-points): 25 s on 4 vCPUs (Intel Xeon)."]}}